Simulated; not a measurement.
{"formula": "RhPd", "space_group": "R-3m", "property": "orbital make-up of the electronic states", "method": {"name": "r²SCAN, with Löwdin's projections of the states", "program": "our DFT code", "known_error": "In our tests on 61 crystals, our DFT code and VASP agreed within 0.05 eV on a centre and 1 point on a share nine times in ten, but another choice of orbitals often changes a share by 10 to 60% of itself, and typically moves a centre by 0.1 eV, or by 0.3 for an early metal's d and 0.7 for a metal's p."}, "notes": ["Our DFT code projects the states on free atoms' orbitals, made orthogonal by Löwdin's method, and our own script averages over energy, so counts and shares are approximate.", "A shell's centre is the mean energy of the middle 80% of its filled states, over all its element's atoms, and its marks are the means around their 10% and 90% points. Its count includes its share of the bonds, so a formally empty shell has one too.", "Energies are from the Fermi level, and states are counted down to −12 eV. A shell may have gaps between its marks, so its centre is a mean and needn't be a level. Weight in a distant band can pull a mark far out, and the centre too.", "Densities of states are of both spins, and are converged to about 5%, except beside narrow peaks and in dips. Those at the Fermi level are averaged over about 0.1 eV, so beside a steep edge they take in its tail.", "The rest of the states lies in shells that aren't named, such as most elements' outer s, or in no orbital, as between the atoms. Most metals' empty p shells aren't projected on, so their neighbours' counts and shares take in part of that weight."], "caution": "The crystal's structure or ground state is in some doubt; see the notes after the results.", "structure": {"cell": {"a": 2.729, "c": 26.623}, "sites": [["Rh", "6c", 0, 0, 0.1272], ["Pd", "6c", 0, 0, 0.3765]], "relaxed_in": "r²SCAN", "starting_structure": "a calculated one from the Alexandria database"}, "values": {"filled_shells": {"Rh 4d": {"electrons_per_atom": 8.1, "centre_eV": -3.01, "lower_mark_eV": -5.3, "upper_mark_eV": -0.6}, "Pd 4d": {"electrons_per_atom": 9.2, "centre_eV": -2.83, "lower_mark_eV": -5.0, "upper_mark_eV": -0.7}}, "states_at_the_fermi_level_per_eV_per_atom": 1.75, "mean_states_per_eV_per_atom_in_ranges_from_the_fermi_level": {"−1.5 to 0 eV": 1.44, "−0.3 to 0 eV": 1.53, "0 to 0.3 eV": 1.67, "0 to 1.5 eV": 0.77}, "shares_at_the_fermi_level_percent": {"Rh 4d": 55, "Pd 4d": 40, "the rest": 5}, "states_at_the_fermi_level_per_eV_per_atom_of_its_element": {"Rh 4d": 1.94, "Pd 4d": 1.4}}, "ground_state": {"method": "r²SCAN", "program": "our DFT code", "energy_above_hull_meV_per_atom": 44, "magnetic_order": "none"}, "notes_on_the_results": {"notes": ["Within 1.5 eV of the Fermi level the density of states, per eV and atom and averaged over about 0.1 eV, is highest (1.85) at the lower end of that range. Within 1.5 eV of the Fermi level it is lowest (0.22) at +1.05 eV.", "The remaining notes are on the crystal's structure and ground state.", "Learned potentials relaxed some other structures of this formula and put them higher, and DFT didn't calculate them, so one may still be lower."]}, "run_times": {"this_property": ["Our DFT code, r²SCAN single point with density of states (4 atoms, 15×15×15 k-mesh, 28×28×28 k-mesh for the density of states): 24 s on 16 vCPUs (AMD EPYC)."]}}